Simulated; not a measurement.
{"formula": "Cd2MnTe3", "space_group": "P3m1", "property": "refractive index and optical absorption", "method": {"name": "r²SCAN+rVV10 by independent particles, moved to HSE06's gap, without excitons, local fields, phonons or spin–orbit coupling", "program": "dft", "known_error": "We have no test on magnets, and in our tests on 54 other crystals with direct gaps over 1.2 eV, it missed the refractive index measured below the gap by 3% on average."}, "notes": ["The onsets share the error of HSE06's gap. In our tests on eight chalcogenides of divalent manganese, HSE06 missed the measured gap by 0.3 eV on average, and was about 1 eV too narrow in the one oxide.", "The remaining notes are on the crystal's structure and ground state.", "A non-collinear magnetic order, of which none was calculated, may be lower.", "Without a U, the gap in r²SCAN+rVV10 of a compound with moments on an open d shell can be several times too narrow.", "With spin–orbit coupling a gap in r²SCAN+rVV10 is usually too narrow, so it needn't be nearer the real one than the gap without.", "r²SCAN+rVV10 can choose the wrong magnetic order, or give one to a crystal that really has none."], "caution": "Some of these results are doubtful; see the notes after them.", "values": {"refractive_index_at_long_wavelengths": 2.63, "electronic_permittivity": 6.91, "refractive_index_at_589_nm": 3.05, "birefringence_at_long_wavelengths": 0.017, "birefringence_at_589_nm": 0.022, "abbe_number": null, "onset_of_direct_absorption_at_1_per_μm_eV": 2.09, "onset_above_band_gap_eV": 0.08, "onset_of_direct_absorption_at_10_per_μm_eV": 2.84, "direct_absorption_at_589_nm_per_μm": 1.3, "efficiency_of_an_ideal_solar_cell_0.5_μm_thick_by_direct_absorption_percent": 20.3}, "structure": {"cell": {"a": 4.556, "c": 11.136}, "sites": [["Cd", "1a", 0, 0, 0], ["Cd", "1b", "1/3", "2/3", 0.3413], ["Mn", "1c", "2/3", "1/3", 0.6662], ["Te", "1a", 0, 0, 0.2528], ["Te", "1b", "1/3", "2/3", 0.595], ["Te", "1c", "2/3", "1/3", 0.9106]], "relaxed_in": "r²SCAN+rVV10", "starting_structure": "a calculated one from the Materials Project"}, "ground_state": {"method": "r²SCAN+rVV10", "program": "dft", "energy_above_hull_meV_per_atom": 15, "magnetic_order": "antiferromagnetic"}, "notes_on_the_results": {"notes": ["Every transition is moved up by 0.44 eV, which makes the least direct gap 2.01 eV, as in HSE06. That is also its band gap.", "The transition across r²SCAN+rVV10's least direct gap is allowed: its Kane energy 2|p|²/m is 3.37 eV, as a mean over polarisations (5.1 across c and 0.00 along c). Another strong transition lies only 0.09 eV higher, and isn't counted.", "Some polarisation reaches 1 per μm at 2.03 eV, and at 2.12 eV all of them do, a spread of 0.10 eV. By axis, it is first reached at 2.07 eV across c and 2.12 eV along c.", "Up to 9 eV, the mean ε₂, smoothed by 0.1 eV, has peaks of 9.5 at 3.9 eV and 9.7 at 5.5 eV.", "Light of 589 nm lies above the direct gap, so the index there is the real part of a complex one, which we haven't tested and which can change fast with the wavelength. The mean index rises by 0.2518 from 656 to 486 nm, for an Abbe number of 8.1, which doesn't count, since the crystal absorbs at or near those wavelengths.", "Sunlight (AM1.5G) offers 14.4 mA/cm² above the band gap of 2.01 eV, of which a film 500 nm thick on a mirror, with no reflection at its front, absorbs 12.9. With only the radiative loss of a perfect absorber with that gap, a film's efficiency would be 20.3%.", "In a magnet one shift for all transitions is crude, and those within an ion's own shell, which colour many such crystals, are missing. Its magnetic order, with its orbitals, has less symmetry than the given structure, and so adds to any difference between polarisations. Domains, or warmth, would average that part out. If p, d or f levels of Te form a band edge, spin–orbit coupling mixes them, which can shrink the spread between polarisations.", "The order of its spins splits polarisations that the given structure makes alike, so the spread of the onsets is unsure, and the birefringence may owe something to that order.", "Spin–orbit coupling, which is left out, narrows the band gap by an estimated 0.19 eV, and may move the onsets by as much. The absorption at 589 nm could then be much stronger.", "The remaining notes are on the crystal's structure and ground state.", "In its magnetic order, a distortion strains the crystal by up to 0.2%, which is averaged out in the structure that is given."]}, "run_times": {"this_property": ["HSE06 single point with band energies (12 atoms, 30 k-points, bands at 5 k-points, spin-polarised): 2.8 min on 16 vCPUs (Intel Xeon).", "PBEsol+U single point (12 atoms, 8 k-points, spin-polarised): 10 s on 4 vCPUs (Intel Xeon 6975P-C).", "HSE06 single point (12 atoms, 30 k-points, spin-polarised): 6.6 min on 16 vCPUs (Intel Xeon).", "r²SCAN+rVV10 single point with independent-particle optics (12 atoms, 96 k-points, 48-point k-mesh for the optics, 182 bands, k·p interpolation between the k-points, spin-polarised): 2.3 min on 16 vCPUs (Intel Xeon).", "r²SCAN+rVV10 single point with independent-particle optics (12 atoms, 96 k-points, 1 k-point for the optics, 35 empty bands, spin-polarised): 67 s on 16 vCPUs (Intel Xeon).", "Together these used 3.4 vCPU-hours."]}}